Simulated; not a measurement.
{"formula": "CeRu4P12", "space_group": "Im-3", "property": "surface energy and band edges", "of": {"face": "(2 1 1)", "terminations": ["P, with CeRu2 at 0.23 Å beneath it as cut", "P, with P at 0.23 Å, P at 0.70 Å, P at 0.95 Å and Ru2P2 at 1.18 Å beneath it as cut"]}, "method": {"name": "r²SCAN on a slab", "program": "dft", "known_error": "Magnets with a gap are untested, and on ten faces of other crystals ionisation energies were on average 0.8 eV too low in r²SCAN and 0.4 eV off in HSE06, and up to 1.7 and 1.1 too low."}, "notes": ["The slab was started in the crystal's magnetic order, and no other was tried at the face.", "Its f electrons can settle in other orbitals than the crystal's, which isn't checked directly. In our tests that moved a metal's surface energy by about 0.1 J/m², and made an oxide's far too high.", "The band edges given are the crystal's own.", "Broken P–P bonds may be left dangling, and a face that rebonds can have a far lower energy and other band edges.", "The surface stress is rough: in our test on one face of a metal, it went from 0.8 to 1.9 N/m with the mesh and the thickness.", "The moments are sizes, for each element's outermost atoms, however deep those lie. Each is within a sphere whose radius is about 0.4 of its atom's shortest bond, so a change in that bond at the face changes the value by that alone.", "The slab's two sides differ, so its energy and stress are their means, and any pair of numbers is in the order of the terminations.", "The slab's atoms weren't shaken in DFT, so any distortion that orders the orbitals at the face may have been missed. In our tests with a U on six faces whose ions have a choice of orbitals, shaking lowered two surface energies, by 12 and 23%.", "The slab is bare and stoichiometric. A learned potential (PET-OMat) chose its cut and starting positions, from which r²SCAN relaxed it, with its middle held. A reconstruction may have been missed.", "The remaining notes are on the crystal's structure and ground state.", "r²SCAN leaves the 4f electron of trivalent Ce at the Fermi level, which can make an insulator a metal. A partly filled 4f shell has several states in r²SCAN, and a calculation can end in one that is up to 0.1 eV per atom above the lowest.", "In our tests on intermetallic compounds and pnictides of trivalent Ce, HSE06 narrowed the gap in over a third, and widened it in most others. So the gap in r²SCAN can be too wide as well as too narrow.", "r²SCAN can choose the wrong magnetic order, or give one to a crystal that really has none."], "caution": "Some of these results are doubtful; see the notes after them.", "values": {"mean_surface_energy_J_per_m2": 1.78, "ionisation_energy_eV": [4.34, 5.45], "electron_affinity_eV": [3.94, 5.04], "work_function_eV": [4.05, 5.15], "mean_tensile_surface_stress_averaged_over_directions_N_per_m": 0.0, "outer_atoms_move_out_from_slab_middle_A": [{"P": -0.01}, {"P": -0.1}], "moment_within_spheres_of_topmost_atoms_μB": [{"Ce": 0.86}, {"Ce": 0.35}], "their_moment_within_spheres_in_the_crystal_μB": [{"Ce": 0.69}, {"Ce": 0.69}]}, "structure": {"cell": {"a": 8.065}, "sites": [["Ce", "2a", 0, 0, 0], ["Ru", "8c", 0.25, 0.25, 0.25], ["P", "24g", 0, 0.1436, 0.3567]], "relaxed_in": "r²SCAN", "starting_structure": "a calculated one from the Materials Project", "slab": {"atoms": 204, "thickness_A": 19.8, "surface_cell": {"a": 11.41, "b": 13.97, "gamma": 90.0}}}, "ground_state": {"method": "r²SCAN", "program": "dft", "energy_above_hull_meV_per_atom": 0, "magnetic_order": "antiferromagnetic", "kind_of_order_is_decided_in_this_method": false}, "notes_on_the_results": {"notes": ["Those differ slightly, which adds to the error of any difference between the runs, and can by itself fail a check.", "The slab has no gap. That may be because its faces have states of their own or charge passes between them, but also because its d or f electrons have filled other orbitals than in the crystal, so all its values are doubtful.", "A calculation of the band edges in HSE06 failed.", "The final run, on a finer mesh than the relaxation's, leaves forces of up to 0.17 eV/Å, so the moves are rough.", "The cut breaks 10.0 Ru–P (2.35 Å), 6.3 Ce–P (3.10 Å) and 5.0 P–P (2.31 to 2.32 Å) bonds per nm², besides 5.0 Ce–Ru (3.49 Å) contacts, for the two new faces together.", "Another cut of this face gives 1.81 J/m², as the mean of its two sides.", "The remaining notes are on the crystal's structure and ground state.", "The magnetic order is undecided, since the states that were compared may fill their orbitals differently."]}, "run_times": {"this_property": ["The learned potential PET-OMat, first guess at the structure, which DFT may not use (34 atoms): 12 s on 4 vCPUs (Intel Xeon).", "The learned potential PET-OMat, screening and relaxations of candidate slabs, 5 runs: from 9 s (at most 96 atoms) to 3.7 min (at most 200 atoms, 5 faces) on 16 vCPUs (AMD EPYC), summing to 8.7 min.", "r²SCAN single point, 9 runs (spin-polarised): from 28 s (34 atoms, 80 k-points) to 6.8 min (102 atoms, 49 k-points, cell with vacuum) on 16 vCPUs (AMD EPYC), summing to 32 min.", "r²SCAN single point (34 atoms, 420 k-points, spin-polarised): 7.2 min on 4 vCPUs (AMD EPYC 9R45).", "r²SCAN single point, 8 runs (spin-polarised, cell with vacuum): from 13 min (204 atoms, 9 k-points) to 60 min (204 atoms, 20 k-points) on 32 vCPUs, summing to 4.0 h.", "r²SCAN single point, 4 runs (spin-polarised): from 2.7 min (34 atoms, 441 k-points) to 55 min (68 atoms, 6 k-points, cell with vacuum) on 16 vCPUs, summing to 1.9 h.", "r²SCAN single point, 2 runs (68 atoms, spin-polarised, cell with vacuum): 3.7 min (49 k-points) and 4.9 min (35 k-points) on one H100 GPU.", "r²SCAN single point, 7 runs (spin-polarised, cell with vacuum): from 16 min (68 atoms, 6 k-points) to 8.5 h (102 atoms, 35 k-points) on 32 vCPUs, summing to 23 h.", "r²SCAN relaxation in a fixed cell, 2 runs (spin-polarised, cell with vacuum): 11 min (68 atoms, 9 k-points, 5 steps) and 81 min (102 atoms, 25 k-points, 4 steps) on 16 vCPUs (AMD EPYC).", "r²SCAN relaxation in a fixed cell, 3 runs (68 atoms, spin-polarised, cell with vacuum): from 91 s (25 k-points, 4 steps) to 7.5 min (20 k-points, 4 steps) on one H100 GPU, summing to 15 min.", "r²SCAN relaxation in a fixed cell, 4 runs (spin-polarised, cell with vacuum): from 72 min (68 atoms, 6 k-points, 7 steps) to 6.1 h (102 atoms, 20 k-points, 6 steps) on 32 vCPUs, summing to 17 h.", "HSE06 single point with band energies, 2 runs (34 atoms, 3×3×3 k-mesh, bands at 3 k-points, spin-polarised): 5.6 to 7.3 min each on 32 vCPUs (AMD EPYC).", "PBEsol+U single point, 2 runs (34 atoms, 2×2×2 k-mesh, spin-polarised): 33 to 52 s each on 4 vCPUs (AMD EPYC).", "PBEsol+U search for the lowest filling of the orbitals (34 atoms, 2×2×2 k-mesh, spin-polarised, light settings): 61 s on 4 vCPUs (AMD EPYC).", "r²SCAN single point with band energies (34 atoms, 3×3×3 k-mesh, bands at 1 k-point, spin-polarised): 26 s on 4 vCPUs (AMD EPYC).", "r²SCAN single point with band energies (34 atoms, 54 k-points, bands at 1 k-point, spin-polarised): 11 s on 16 vCPUs (AMD EPYC).", "HSE06 single point, with its SCF unconverged, 7 runs (spin-polarised, cell with vacuum): from 9.3 min (68 atoms, 6 k-points) to 4.6 h (136 atoms, 4 k-points) on 32 vCPUs, summing to 14 h.", "HSE06 single point (68 atoms, 9 k-points, spin-polarised, cell with vacuum): 6.1 h on 32 vCPUs (AMD EPYC).", "r²SCAN single point, with its SCF unconverged, 3 runs (102 atoms, 35 k-points, spin-polarised, cell with vacuum): 74 to 86 min each on 32 vCPUs, summing to 4.0 h.", "r²SCAN single point, with its SCF unconverged, 5 runs (spin-polarised, cell with vacuum): from 13 min (68 atoms, 6 k-points) to 65 min (68 atoms, 35 k-points) on 16 vCPUs (AMD EPYC), summing to 2.8 h.", "r²SCAN relaxation in a fixed cell, with its SCF unconverged, 6 runs (spin-polarised, cell with vacuum): from 15 min (68 atoms, 6 k-points) to 2.5 h (102 atoms, 20 k-points) on 16 vCPUs (AMD EPYC), summing to 7.5 h.", "HSE06 single point, unfinished, 2 runs (68 atoms, 6 k-points, spin-polarised, cell with vacuum): 9.4 to 13 h each on 32 vCPUs.", "r²SCAN relaxation in a fixed cell, 2 runs (136 atoms, 4 k-points, spin-polarised, cell with vacuum): 11 min (8 steps) and 14 min (9 steps) on 16 vCPUs (AMD EPYC).", "r²SCAN relaxation in a fixed cell, 4 runs (12 k-points, spin-polarised, cell with vacuum): from 10 min (136 atoms, 5 steps) to 46 min (204 atoms, 7 steps) on 32 vCPUs, summing to 1.9 h.", "Together these used 3214 vCPU-hours and 24 min of an H100.", "These runs were for 5 cuts of its faces together."]}}